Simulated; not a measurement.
{"formula": "Ba4RhBi", "space_group": "C2/c", "property": "relaxed structure and formation energy", "method": {"name": "r²SCAN", "program": "dft", "known_error": "On alloys and other crystals with few anions or none in our tests, it missed measured formation enthalpies by 0.05 eV per atom and volumes by 1.5% on average. Its competing phases and elements may have used any of our builds. Put on one zero, their energies agreed within 0.13 meV per atom in nine of ten, but about one magnetic run in fifty ended in another state."}, "notes": ["A learned potential took the relaxation's first steps, and DFT finished it. No distortion of lower symmetry was looked for, except any that an order of spins or orbitals brings, so the crystal may be unstable against one.", "The hull is built from a list of measured and predicted phases of these elements, in the same method. Most of those were relaxed by a learned potential and then loosely by DFT, which in a few left the potential's cell as it was.", "In our tests the cohesive energies of 22 transition metals missed by 0.4 eV per atom on average, and a compound carries its elements' errors in proportion.", "Without spin–orbit coupling, which lowers free atoms of Tl, Pb, Bi and Po, the cohesive energy is too high.", "The states at the Fermi level are averaged over about 0.1 eV.", "A label such as Ba1 counts that element's sites, in the structure's order.", "The formation energy is relative to bcc Ba, fcc Rh and rhombohedral Bi.", "Our list of phases has no other structure of this formula, so none was compared.", "r²SCAN can give a metal moments that are too large, or that the real one lacks, and can choose the wrong order."], "caution": "Some of these results are doubtful; see the notes after them.", "values": {"formation_energy_eV_per_atom": -0.555, "energy_above_hull_meV_per_atom": 97, "cohesive_energy_eV_per_atom": 3.2, "band_gap_eV": 0.0, "states_at_fermi_level_per_eV_per_atom": 0.65, "unenhanced_sommerfeld_coefficient_mJ_per_K2_per_mol_of_atoms": 1.53, "density_g_per_cm3": 5.57, "volume_Å3_per_atom": 42.76, "magnetic_order": "ferromagnetic", "kind_of_order_is_decided_in_this_method": false, "net_moment_μB_per_formula_unit": 0.28, "formation_energy_with_spin_orbit_eV_per_atom": -0.548, "band_gap_with_spin_orbit_eV": 0.0, "states_at_fermi_level_with_spin_orbit_per_eV_per_atom": 0.66, "dimensions_of_bonding": 3, "is_polar": false, "nearest_neighbours_Å": {"Ba–Rh": 3.16, "Ba–Bi": 3.57}, "neighbours": {"Ba1": "2 Rh at 3.36 and 3.44 Å, 2 Bi at 3.57 and 3.68 Å and 8 Ba (2 at 3.76 to 3.81 and 6 at 4.28 to 4.46 Å)", "Ba2": "2 Rh at 3.16 and 3.18 Å (74° apart), 2 Bi at 3.64 and 3.73 Å and 2 Ba at 3.76 and 3.81 Å", "Rh": "8 Ba at 3.16 to 3.44 Å", "Bi": "8 Ba at 3.57 to 3.73 Å"}, "shortest_distances_of_other_pairs_Å": {"Rh–Rh": 3.82}, "lowest_mixture_of_other_formulas": [{"formula": "Ba5RhBi2", "space_group": "Pbam", "share_of_atoms": 0.667, "formation_energy_eV_per_atom": -0.866, "structure_is_by_analogy": true}, {"formula": "Ba3Rh", "space_group": "C2/m", "share_of_atoms": 0.333, "formation_energy_eV_per_atom": -0.224, "structure_is_by_analogy": true}], "energy_above_that_mixture_meV_per_atom": 97}, "structure": {"cell": {"a": 10.459, "b": 15.336, "c": 7.632, "beta": 123.04}, "sites": [["Ba", "8f", 0.113, 0.172, 0.0827], ["Ba", "8f", 0.2283, 0.4439, 0.3022], ["Rh", "4e", 0, 0.9973, 0.25], ["Bi", "4e", 0, 0.633, 0.25]], "relaxed_in": "r²SCAN", "before_relaxation": {"source": "a calculated one from the Alexandria database", "space_group": "C2/c", "cell": {"a": 10.532, "b": 15.222, "c": 7.556, "beta": 121.12}, "sites": [["Ba", "8f", 0.113, 0.1683, 0.0782], ["Ba", "8f", 0.2193, 0.437, 0.3041], ["Rh", "4e", 0, 0.9975, 0.25], ["Bi", "4e", 0, 0.6319, 0.25]]}}, "notes_on_the_results": {"notes": ["The values with spin–orbit coupling rest on a further run, with no atom moved and the spins started along c. All the others leave it out. The coupling's change in the states at the Fermi level is only rough, above all near a band's edge, since its tetrahedra aren't corrected for the bands' curvature.", "The magnetic order is undecided, since no order with opposed spins was tried."]}, "run_times": {"relaxation_and_ground_state": ["The learned potential PET-MAD, first guess at the structure, which DFT may not use (12 atoms): 11 s on 4 vCPUs (Intel Xeon).", "r²SCAN single point, 2 runs (12 atoms): 17 s (3×3×3 k-mesh, spin-polarised) and 19 s (60 k-points, light settings) on 4 vCPUs (AMD EPYC).", "r²SCAN single point, 2 runs (12 atoms, 60 k-points, spin-polarised, light settings): 11 to 18 s each on 16 vCPUs.", "r²SCAN relaxation, 4 runs (12 atoms): from 22 s (80 k-points, 7 steps) to 68 s (80 k-points, spin-polarised, 8 steps) on 16 vCPUs (AMD EPYC), summing to 2.9 min.", "r²SCAN single point with band energies (12 atoms, 192 k-points, bands at 164 k-points, spin-polarised): 80 s on 16 vCPUs (AMD EPYC).", "r²SCAN single point with density of states (12 atoms, 40 k-points, 320-point k-mesh for the density of states, spin-polarised): 57 s on 16 vCPUs (Intel Xeon).", "r²SCAN+SOC single point with density of states (12 atoms, 40 k-points, 320-point k-mesh for the density of states): 2.8 min on 16 vCPUs (AMD EPYC).", "Together these used 2.3 vCPU-hours."]}}